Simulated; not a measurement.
{"material": "amorphous SiO₂/largely crystalline HfO₂ with an oxide layer of 75% Pm and 25% Pb", "family": "dipole layers between amorphous silica and largely crystalline hafnia", "design": {"dopant": "Pm", "codopant": "Pb", "share": 25}, "added_cations_1e14_per_cm2": {"Pb": 1.81, "Pm": 5.44}, "method": "Learned potentials made this structure. NEP89 quenched the two films, and PET-MAD relaxed them, and then, with every mass set to 25 u, melted the middle of the stack at 5000 K, held it at 3200 K for 4.5 ps, cooled it to 1400 K in 9 ps and then to 100 K, and relaxed it. r²SCAN in our DFT code at 500 eV (PAW, Γ point, dipole correction) then relaxed it for up to 12 steps, towards 0.12 eV/Å. Atoms tagged 0 stayed where the potentials put them, and those tagged 2 moved as one body. The undoped stacks' and crystalline oxides' values were calculated beforehand in our DFT code, with the same PAW files. A threshold shift is the vacuum step of a blank, which is the same stack with a layer of HfO₂, less this stack's. The learned potential is poor for open 4f shells, so it melted La in place of Pm, and only the DFT relaxation tells the two apart. There Pm is trivalent, with its 4f electrons held in the core, so their levels are left out of the gap.", "check_against_measurements": "This method missed its check: for six elements, differences between mean shifts were 0.32 V off, where 0.25 was allowed and predicting no change gives 0.44. That supports a large change's direction, and not its size. The other quantities are unchecked. No measured shift was compared for Pb. No measured shift was compared for Pm.", "limits": "There is no silicon channel, gate metal or fixed charge, and the layer was put at the interface by hand. The potentials have no explicit long-range electrostatics. PET-MAD's energies favour large dipoles more than r²SCAN's do, so it probably exaggerates differences between layers. The slab's free faces can set its gap. The melt's height is fixed by an assumed volume for each oxide, which the added thickness mostly repeats.", "note": "This is one small glass. Its step scatters from glass to glass by 0.6 to 1.2 V, depending on the layer, so only the mean of many is a prediction. A state's shares are as our DFT code divides it among the atoms, and another division would give other shares.", "caution": "Some of these results are doubtful; see the notes after them.", "zero_of_the_shifts": "The blank only adds HfO₂ to HfO₂, which should shift nothing, yet its vacuum step lies 0.26 ± 0.05 V from that of the stack with no layer, for an unknown cause. So the zero of these shifts is unsure by about that much, and those from the blank were mostly more negative than the measured ones.", "threshold_shift_of_all_cells_V": {"mean": -0.621, "standard_error": 0.069, "cells": 128, "mean_from_the_stack_with_no_layer": -0.356}, "r2SCAN": {"vacuum_step_hafnia_less_silica_eV": -2.454, "slab_gap_eV": 3.558, "highest_filled_state_shares": {"Si": 0.03, "O": 0.94, "Hf": 0.0, "Pm": 0.02, "Pb": 0.0}, "lowest_empty_state_shares": {"Si": 0.0, "O": 0.4, "Hf": 0.37, "Pm": 0.02, "Pb": 0.21}, "threshold_shift_V": 0.48, "largest_force_left_eV_per_angstrom": 0.636, "dopants": {"Pb": {"effective_coordination_number": 3.54, "oxygen_bond_angstrom": 2.398, "share_of_its_oxygens_on_Si": 0.38, "share_of_its_oxygens_on_Hf": 0.62}, "Pm": {"effective_coordination_number": 5.75, "oxygen_bond_angstrom": 2.362, "share_of_its_oxygens_on_Si": 0.73, "share_of_its_oxygens_on_Hf": 0.47}}, "Si_O_Si_bridges": 36, "oxygens_on_one_Si": 24, "O_O_bonds": 0}, "structure_from_the_learned_potentials": {"cell_angstrom": [10.5, 10.5, 30.0], "elements": "Si Si O O O Si O Si Si O O Si O O Si O O O O O O Si O O Si Si Si Si O O O Si O O O O Si O Si O O O O O Si O O O Si O O Si O Si O O Si O O O Si O Si O O O O O Si O Si O O O O Hf O Hf O Hf O O Hf O Hf Hf O O Hf O O O Hf O Hf O Hf O O O Hf O Hf O Hf Hf O Hf O O O O O O O O O O O O Hf O O O O Hf Hf O O Hf O O O Hf Hf Hf O Hf O O Hf O O O O O O O Pm O Pm Pm Pm Pm O Pm Pb O O O O O Pb", "tags": "0110110001000111101101101011110110011101111111001001001110100000110001002121111122221222211212122111112211122121112121212212121212222122211122111111111111111111111", "positions_angstrom": [[5.265, 9.789, 6.484], [7.449, 5.83, 9.495], [0.125, 6.955, 12.002], [4.364, 3.748, 6.889], [8.497, 5.115, 10.613], [1.459, 6.308, 12.669], [2.082, 4.79, 7.539], [4.171, 7.804, 8.497], [0.012, 1.104, 7.211], [4.911, 0.187, 11.751], [4.382, 6.175, 8.217], [0.307, 8.926, 6.219], [2.952, 1.602, 7.694], [0.25, 0.673, 14.337], [9.614, 8.194, 11.659], [9.495, 3.356, 17.023], [9.938, 8.776, 14.682], [5.263, 8.869, 7.861], [10.057, 3.008, 11.272], [5.842, 1.998, 13.842], [6.665, 4.502, 9.01], [3.759, 7.671, 11.554], [1.81, 2.934, 9.43], [0.81, 10.486, 6.322], [6.38, 2.566, 15.306], [8.231, 9.89, 6.456], [9.664, 10.106, 13.714], [7.762, 0.162, 16.897], [4.536, 9.085, 15.009], [2.87, 8.982, 11.992], [0.596, 0.721, 8.709], [5.172, 3.082, 12.716], [10.342, 3.156, 14.774], [3.448, 6.298, 5.848], [4.139, 8.991, 5.558], [5.037, 7.582, 12.509], [3.329, 0.063, 11.706], [8.103, 2.659, 9.649], [2.056, 1.378, 9.027], [8.239, 0.254, 13.581], [9.38, 8.258, 10.052], [7.702, 3.453, 15.087], [6.552, 6.758, 10.393], [2.736, 6.42, 11.622], [9.3, 3.754, 10.118], [1.923, 7.049, 14.033], [1.498, 8.148, 5.428], [10.365, 4.466, 9.016], [9.174, 4.012, 15.539], [6.758, 9.815, 5.798], [2.825, 8.132, 7.639], [6.502, 3.067, 9.72], [8.307, 6.558, 8.309], [2.994, 7.885, 6.031], [4.083, 8.071, 10.037], [2.693, 0.622, 10.297], [5.22, 7.714, 15.636], [8.932, 0.849, 6.848], [8.235, 8.035, 12.505], [9.318, 9.075, 5.53], [3.603, 5.219, 7.109], [0.397, 2.699, 7.1], [4.455, 2.186, 7.495], [5.073, 0.924, 6.658], [6.011, 3.101, 11.294], [1.402, 4.771, 13.106], [5.297, 2.321, 8.894], [10.45, 8.149, 7.638], [1.056, 3.74, 8.209], [10.298, 9.583, 12.266], [9.045, 8.014, 8.467], [8.076, 9.159, 7.889], [2.117, 5.726, 24.512], [3.546, 4.864, 18.662], [9.113, 5.726, 24.509], [8.966, 8.55, 19.154], [6.639, 7.32, 14.844], [3.675, 5.839, 20.414], [3.578, 3.024, 12.736], [7.366, 0.9, 20.4], [9.106, 2.917, 24.568], [2.112, 0.476, 24.518], [0.364, 1.768, 24.146], [0.368, 0.514, 22.562], [9.172, 3.302, 19.089], [9.119, 9.605, 23.049], [9.118, 0.477, 24.52], [0.363, 3.24, 22.76], [3.865, 7.016, 24.144], [5.204, 3.335, 16.125], [5.693, 9.918, 20.818], [5.614, 8.166, 24.571], [7.523, 5.856, 20.445], [5.61, 0.476, 24.505], [0.32, 1.662, 16.204], [7.373, 0.509, 22.562], [2.116, 4.354, 23.041], [1.894, 7.03, 20.183], [3.432, 2.16, 19.111], [9.145, 1.887, 20.659], [2.008, 3.502, 18.586], [7.127, 7.636, 19.659], [9.11, 4.351, 23.042], [7.351, 5.762, 22.562], [0.427, 5.775, 20.501], [4.022, 0.726, 20.436], [0.55, 2.031, 18.99], [5.608, 4.356, 23.045], [2.117, 2.918, 24.569], [2.093, 4.463, 20.908], [2.115, 8.168, 24.57], [8.971, 9.873, 20.86], [1.992, 2.983, 16.672], [5.612, 4.99, 20.735], [7.369, 8.486, 22.759], [7.531, 2.151, 18.774], [5.61, 5.724, 24.523], [9.387, 7.046, 20.385], [3.853, 0.507, 22.557], [9.234, 7.639, 17.447], [5.616, 9.598, 23.041], [5.607, 2.916, 24.569], [2.146, 10.365, 20.836], [3.866, 8.483, 22.752], [4.337, 7.546, 19.793], [3.86, 1.767, 24.138], [8.604, 7.608, 15.606], [3.862, 3.23, 22.744], [4.096, 10.142, 18.693], [7.364, 7.016, 24.146], [0.368, 8.486, 22.749], [0.369, 5.764, 22.557], [7.357, 3.236, 22.75], [0.242, 0.542, 20.393], [0.368, 7.02, 24.14], [2.116, 9.604, 23.043], [3.869, 5.76, 22.56], [5.596, 8.745, 18.976], [0.239, 9.54, 19.058], [5.649, 1.974, 20.557], [7.36, 1.77, 24.14], [9.12, 8.166, 24.572], [0.349, 4.702, 18.837], [9.127, 4.534, 20.915], [4.214, 6.473, 15.629], [9.1, 5.615, 15.319], [9.282, 0.653, 16.956], [2.561, 0.63, 13.013], [3.362, 4.725, 14.698], [7.406, 10.088, 18.508], [6.885, 6.096, 12.55], [5.638, 3.506, 18.583], [1.141, 2.535, 12.67], [2.084, 9.273, 14.407], [6.71, 1.259, 16.28], [6.25, 9.744, 13.317], [2.165, 8.503, 18.449], [1.738, 0.182, 16.464], [5.553, 8.025, 17.189], [7.585, 9.37, 15.984], [7.656, 4.767, 18.813], [5.443, 4.518, 13.457], [3.753, 0.995, 16.758]]}, "structure_after_r2SCAN": {"cell_angstrom": [10.5, 10.5, 30.0], "elements": "Si Si O O O Si O Si Si O O Si O O Si O O O O O O Si O O Si Si Si Si O O O Si O O O O Si O Si O O O O O Si O O O Si O O Si O Si O O Si O O O Si O Si O O O O O Si O Si O O O O Hf O Hf O Hf O O Hf O Hf Hf O O Hf O O O Hf O Hf O Hf O O O Hf O Hf O Hf Hf O Hf O O O O O O O O O O O O Hf O O O O Hf Hf O O Hf O O O Hf Hf Hf O Hf O O Hf O O O O O O O Pm O Pm Pm Pm Pm O Pm Pb O O O O O Pb", "tags": "0110110001000111101101101011110110011101111111001001001110100000110001002121111122221222211212122111112211122121112121212212121212222122211122111111111111111111111", "positions_angstrom": [[5.265, 9.789, 6.484], [7.444, 5.827, 9.482], [0.653, 7.196, 11.669], [4.364, 3.748, 6.889], [8.489, 5.153, 10.623], [1.714, 6.674, 12.805], [2.082, 4.79, 7.539], [4.171, 7.804, 8.497], [0.012, 1.104, 7.211], [5.038, 0.598, 11.685], [4.382, 6.175, 8.217], [0.307, 8.926, 6.219], [2.952, 1.602, 7.694], [0.379, 1.169, 13.964], [9.948, 8.297, 11.582], [9.712, 3.834, 16.685], [10.116, 9.41, 14.522], [5.263, 8.869, 7.861], [10.085, 3.097, 11.303], [5.947, 2.315, 13.778], [6.665, 4.502, 9.01], [4.077, 8.002, 11.634], [1.81, 2.934, 9.453], [0.81, 10.486, 6.322], [6.563, 3.032, 15.136], [8.231, 9.89, 6.456], [9.831, 10.555, 13.357], [7.969, 0.593, 16.527], [4.63, 9.569, 14.866], [3.152, 9.277, 12.083], [0.596, 0.721, 8.709], [5.299, 3.378, 12.623], [10.467, 3.554, 14.44], [3.448, 6.298, 5.848], [4.139, 8.991, 5.558], [5.52, 8.207, 12.307], [3.478, 0.352, 11.629], [8.138, 2.673, 9.633], [2.056, 1.378, 9.027], [8.382, 0.559, 13.053], [9.375, 8.283, 10.06], [7.874, 3.876, 14.799], [6.54, 6.8, 10.329], [3.29, 6.696, 12.206], [9.304, 3.782, 10.131], [1.675, 7.585, 14.123], [1.498, 8.148, 5.428], [10.365, 4.466, 9.016], [9.349, 4.458, 15.203], [6.758, 9.815, 5.798], [2.825, 8.132, 7.639], [6.533, 3.061, 9.676], [8.307, 6.558, 8.309], [2.994, 7.885, 6.031], [3.973, 8.08, 10.03], [2.814, 0.583, 10.169], [5.325, 8.133, 15.381], [8.932, 0.849, 6.848], [8.781, 7.96, 12.689], [9.318, 9.075, 5.53], [3.603, 5.219, 7.109], [0.397, 2.699, 7.1], [4.455, 2.186, 7.495], [5.073, 0.924, 6.658], [6.069, 3.19, 11.226], [1.645, 5.136, 13.239], [5.297, 2.321, 8.894], [10.45, 8.149, 7.638], [1.056, 3.74, 8.209], [10.537, 9.787, 12.054], [9.045, 8.014, 8.467], [8.076, 9.159, 7.889], [2.378, 6.346, 24.114], [3.834, 5.372, 18.264], [9.373, 6.346, 24.11], [9.217, 9.069, 18.704], [6.75, 7.769, 14.583], [3.93, 6.376, 19.998], [3.711, 3.396, 12.743], [7.631, 1.433, 20.007], [9.367, 3.536, 24.17], [2.372, 1.095, 24.12], [0.624, 2.387, 23.748], [0.628, 1.134, 22.164], [9.406, 3.84, 18.717], [9.38, 10.225, 22.65], [9.378, 1.097, 24.122], [0.624, 3.86, 22.362], [4.126, 7.636, 23.746], [5.424, 3.816, 15.992], [5.951, 10.484, 20.436], [5.875, 8.786, 24.173], [7.785, 6.404, 20.038], [5.871, 1.095, 24.106], [0.519, 2.142, 15.894], [7.633, 1.128, 22.164], [2.376, 4.973, 22.643], [2.144, 7.531, 19.608], [3.693, 2.718, 18.764], [9.442, 2.426, 20.255], [2.287, 4.004, 18.126], [7.386, 8.194, 19.329], [9.371, 4.971, 22.644], [7.611, 6.382, 22.164], [0.697, 6.306, 20.084], [4.259, 1.26, 20.021], [0.819, 2.497, 18.491], [5.868, 4.976, 22.647], [2.378, 3.538, 24.171], [2.358, 5.054, 20.549], [2.376, 8.788, 24.172], [9.241, 10.427, 20.45], [2.233, 3.541, 16.218], [5.864, 5.51, 20.353], [7.63, 9.106, 22.361], [7.762, 2.685, 18.435], [5.871, 6.344, 24.125], [9.659, 7.565, 19.919], [4.113, 1.126, 22.159], [9.372, 8.162, 17.006], [5.876, 10.217, 22.643], [5.868, 3.536, 24.171], [2.397, 10.922, 20.466], [4.126, 9.102, 22.353], [4.606, 8.129, 19.597], [4.12, 2.386, 23.74], [8.778, 8.06, 15.117], [4.122, 3.85, 22.345], [4.337, 10.653, 18.276], [7.625, 7.635, 23.748], [0.628, 9.106, 22.351], [0.63, 6.383, 22.159], [7.618, 3.856, 22.352], [0.51, 1.061, 19.956], [0.628, 7.64, 23.742], [2.377, 10.224, 22.645], [4.13, 6.379, 22.162], [5.827, 9.243, 18.644], [0.521, 10.017, 18.656], [5.896, 2.504, 20.186], [7.621, 2.389, 23.742], [9.38, 8.786, 24.174], [0.624, 5.171, 18.466], [9.386, 5.094, 20.529], [4.302, 6.934, 15.261], [9.251, 6.045, 14.977], [9.489, 1.082, 16.577], [2.621, 1.041, 12.791], [3.631, 5.002, 14.579], [7.641, 10.567, 18.132], [7.028, 6.46, 12.465], [5.86, 4.01, 18.373], [1.333, 2.994, 12.537], [2.058, 9.762, 14.186], [6.901, 1.738, 16.096], [6.352, 10.22, 13.241], [2.38, 9.009, 17.886], [1.948, 0.667, 16.115], [5.702, 8.362, 16.938], [7.686, 9.866, 15.552], [7.87, 5.283, 18.441], [5.678, 4.818, 13.303], [4.084, 1.289, 16.218]]}, "notes_on_the_results": {"known_limit": "Where our DFT code holds a lanthanide's 4f shell in the core, it uses pslibrary's PAW files with an added f projector. That projector was set by agreement with VASP, so a repeat in VASP isn't wholly independent. "}, "run_times": ["melt and quench of 2 cells with the learned potential PET-MAD, 64 runs (163 atoms): 2,333 to 4,987 s each on 4 vCPUs (AMD EPYC, Intel Xeon).", "r²SCAN relaxation in our DFT code, 128 runs (163 atoms): 156 to 1,598 s each on 16 vCPUs (AMD EPYC, Intel Xeon).", "HSE06 single point in our DFT code, 4 runs (163 atoms): 1,265 to 1,348 s each on 16 vCPUs (AMD EPYC, Intel Xeon)."]}